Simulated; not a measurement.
{"formula": "TlPbVO5", "space_group": "C2/c", "property": "Bader charges", "method": {"name": "r²SCAN, with Bader's analysis of the density", "program": "our DFT code", "known_error": "In our tests on over 100 crystals, our DFT code's and VASP's mean charges of an element differed by 0.01 e in the median, and by about 0.3 e at most, in perchlorates, where our DFT code's match a calculation with all the electrons."}, "notes": ["Sites are numbered by element in the order of the structure's list, and are given only where an element's atoms differ by 0.05 e or more.", "A Bader charge is not an oxidation state: in a salt it's usually smaller, and in an alloy it also counts how the atoms share the space.", "Our own script averages the atoms' charges, and gives any maximum of the density on a bond between two like atoms of a non-metal or metalloid to those atoms.", "The values leave out spin–orbit coupling.", "The remaining notes are on the crystal's structure and ground state.", "In our tests on thirteen oxides of pentavalent V, the gap in r²SCAN was from 13% narrower than the measured one to 30% wider, and more often wider."], "values": {"mean_charges_e": {"Tl": 1.69, "Pb": 1.52, "V": 2.24, "O": -1.09}, "charges_of_unlike_sites_e": {"O1": -1.05, "O2": -1.13, "O3": -1.07}, "mean_basin_volumes_Å3": {"Tl": 16.0, "Pb": 21.4, "V": 7.6, "O": 15.0}}, "structure": {"cell": {"a": 7.191, "b": 9.999, "c": 7.254, "beta": 112.95}, "sites": [["Tl", "4a", 0, 0, 0], ["Pb", "4e", 0, 0.3241, 0.25], ["V", "4e", 0, 0.6797, 0.25], ["O", "4e", 0, 0.0956, 0.25], ["O", "8f", 0.1171, 0.2215, 0.6288], ["O", "8f", 0.1669, 0.4213, 0.9246]], "relaxed_in": "r²SCAN", "starting_structure": "a calculated one from the Alexandria database"}, "ground_state": {"method": "r²SCAN", "program": "our DFT code", "energy_above_hull_meV_per_atom": 0, "magnetic_order": "none"}, "run_times": {"this_property": ["Our DFT code, r²SCAN single point with Bader charges (16 atoms, 180 k-points): 10 s on 16 vCPUs (Intel Xeon)."]}}